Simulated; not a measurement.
{"formula": "Na4OBr2", "space_group": "I4/mmm", "property": "infrared spectrum", "method": {"name": "r²SCAN, from the harmonic vibrations at Γ and the Born charges", "program": "dft", "known_error": "In our tests of r²SCAN on 200 measured infrared and Raman lines of 41 crystals, half of the frequencies were within 1.6% and nine in ten within 7%, soft ones worst, but no intensity was compared with a measurement."}, "notes": ["By symmetry, the optical modes are 2A1g + 2Eg, seen in Raman spectra alone; 3A2u + 4Eu, seen in infrared spectra alone; and B2u, seen in neither.", "Only a few kinds of bond are examined in naming a mode's motion, so it may also stretch others.", "The lines are at their harmonic, transverse frequencies. Stability away from Γ wasn't calculated. Intensities are areas, averaged over directions and for a mole of the formula as it's written. A relative one has the largest as 100, and is null where symmetry forbids the line. Brackets give the direction of the field that is absorbed. Only the main shares of the kinetic energy are given.", "The remaining notes are on the crystal's structure and ground state.", "The gap in r²SCAN is typically 20 to 30% too narrow, by our tests."], "structure": {"cell": {"a": 4.484, "c": 14.853}, "sites": [["Na", "4c", 0, 0.5, 0], ["Na", "4e", 0, 0, 0.1521], ["O", "2a", 0, 0, 0], ["Br", "4e", 0, 0, 0.3495]], "relaxed_in": "r²SCAN", "starting_structure": "a measured one from the Crystallography Open Database"}, "values": {"infrared_active_lines": 7, "strongest_line_cm-1": 413, "its_intensity_km_per_mol": 436, "total_intensity_km_per_mol": 1294, "highest_polar_longitudinal_frequency_cm-1": 449, "lines": [{"frequency_cm-1": 68, "symmetry": "Eg", "relative_intensity": null, "raman_active": true, "kinetic_energy": "Br 98%"}, {"frequency_cm-1": 88, "symmetry": "Eu (⊥ c)", "relative_intensity": 55, "raman_active": false, "kinetic_energy": "Na 58%, Br 39%"}, {"frequency_cm-1": 103, "symmetry": "A1g", "relative_intensity": null, "raman_active": true, "kinetic_energy": "Br 100%"}, {"frequency_cm-1": 106, "symmetry": "Eu (⊥ c)", "relative_intensity": 0, "raman_active": false, "kinetic_energy": "Na 97%"}, {"frequency_cm-1": 110, "symmetry": "Eg", "relative_intensity": null, "raman_active": true, "kinetic_energy": "Na 98%"}, {"frequency_cm-1": 115, "symmetry": "A2u (∥ c)", "relative_intensity": 24, "raman_active": false, "kinetic_energy": "Na 56%, Br 39%"}, {"frequency_cm-1": 124, "symmetry": "B2u", "relative_intensity": null, "raman_active": false, "kinetic_energy": "Na 100%"}, {"frequency_cm-1": 213, "symmetry": "Eu (⊥ c)", "relative_intensity": 47, "raman_active": false, "kinetic_energy": "Na 73%, O 26%"}, {"frequency_cm-1": 235, "symmetry": "A1g", "relative_intensity": null, "raman_active": true, "kinetic_energy": "Na 100%"}, {"frequency_cm-1": 238, "symmetry": "A2u (∥ c)", "relative_intensity": 0, "raman_active": false, "kinetic_energy": "Na 96%"}, {"frequency_cm-1": 378, "symmetry": "A2u (∥ c)", "relative_intensity": 71, "raman_active": false, "kinetic_energy": "O 86%", "motion": "stretches Na–O"}, {"frequency_cm-1": 413, "symmetry": "Eu (⊥ c)", "relative_intensity": 100, "raman_active": false, "kinetic_energy": "O 62%, Na 38%", "motion": "stretches Na–O"}]}, "ground_state": {"method": "r²SCAN", "program": "dft", "energy_above_hull_meV_per_atom": 1, "magnetic_order": "none"}, "notes_on_the_results": {"notes": ["The Born charges, as means over directions and each element's atoms, are 1.04 for Na, −1.86 for O and −1.16 for Br."]}, "run_times": {"this_property": ["r²SCAN DFPT Γ-point phonons, permittivity and Born charges with their ground state (7 atoms, 100 k-points, further k-points of its own for the field's response): 17 s on 16 vCPUs (Intel Xeon)."]}}